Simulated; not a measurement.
{"formula": "NaClO3", "space_group": "P2_13", "property": "the elastic constants, and the bulk, shear and Young's moduli, in a hybrid", "method": {"name": "small strains in a hybrid, starting from the crystal as relaxed in PBE0", "program": "dft", "run_in": "PBE0", "as_run": ["The DFT code strained the relaxed crystal in PBE0. Its stresses are corrected for a coarse k-mesh by runs of r²SCAN."], "in_general": "The crystal is strained slightly along each independent direction, in the hybrid that relaxed it and its own magnetic order. Each cell's atoms are relaxed on a coarse k-mesh, and r²SCAN's change of stress on a fine one corrects for that, except in a magnetic or correlated insulator, or where a strain nearly closes r²SCAN's gap. The moduli are Hill's means at 0 K. The DFT code relaxes the crystal and each strained cell's atoms, and gives the stresses. Our own scripts combine them and fit the constants."}, "notes": ["The DFT code strained the relaxed crystal in PBE0. Its stresses are corrected for a coarse k-mesh by runs of r²SCAN."], "values": {"bulk_modulus_in_GPa": 25, "shear_modulus_in_GPa": 14, "Young's_modulus_in_GPa": 35}, "structure": {"cell": {"a": 6.618}, "sites": [["Na", "4a", 0.0687, 0.0687, 0.0687], ["Cl", "4a", 0.4173, 0.4173, 0.4173], ["O", "12b", -0.0003, 0.1951, 0.4076]], "relaxed_in": "PBE0", "starting_structure": "a measured one from the Crystallography Open Database"}, "notes_on_the_results": {"notes": ["Elastic constants in GPa (atoms relaxed under strains of about 1%): C₁₁ = 47.6, C₁₂ = 13.8, C₄₄ = 12.3.", "A polycrystal, by Hill's mean: bulk modulus 25.1 GPa, shear modulus 14.0 GPa, Young's modulus 35.4 GPa, Poisson's ratio 0.26.", "Held at the hybrid's lattice and not its own, and with its atoms relaxed, r²SCAN gives a bulk modulus of 24.4 GPa and a shear modulus of 14.1 GPa."]}, "run_times": {"this_calculation": ["r²SCAN relaxation in a fixed cell for the elastic constants (20 atoms, 54 k-points, 5 steps): 24 s on 4 vCPUs (AMD EPYC).", "r²SCAN relaxation in a fixed cell for the elastic constants, 2 runs (20 atoms, 54 k-points, 10 steps): 42 s to 1.7 min each on 16 vCPUs (AMD EPYC).", "PBE0 relaxation in a fixed cell for the elastic constants, 2 runs (20 atoms, 3×3×3 k-mesh): 4.2 min (4 steps) and 7.5 min (5 steps) on 16 vCPUs.", "r²SCAN single point for the elastic constants, 4 runs (20 atoms): from 7 s (3×3×3 k-mesh) to 27 s (54 k-points) on 4 vCPUs, summing to 73 s.", "Together these used 3.9 vCPU-hours."]}}